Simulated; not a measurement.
{"formula": "La(SeO3)Cl", "space_group": "Pnma", "property": "relaxed structure and formation energy", "method": {"name": "r²SCAN", "program": "dft", "known_error": "On oxides and halides in our tests, it missed measured formation enthalpies by 0.07 eV per atom and volumes by 1% on average. Its competing phases and elements may have used any of our builds. Put on one zero, their energies agreed within 0.13 meV per atom in nine of ten, but about one magnetic run in fifty ended in another state."}, "notes": ["A learned potential took the relaxation's first steps, and DFT finished it. No distortion of lower symmetry was looked for, except any that an order of spins or orbitals brings, so the crystal may be unstable against one.", "The hull is built from a list of measured and predicted phases of these elements, in the same method. Most of those were relaxed by a learned potential and then loosely by DFT, which in a few left the potential's cell as it was.", "A label such as O1 counts that element's sites, in the structure's order.", "The formation energy is relative to double hcp La, trigonal Se, Cl₂ molecules and O₂ molecules.", "Our list of phases has no other structure of this formula, so none was compared.", "The gap in r²SCAN is typically 20 to 30% too narrow, by our tests."], "values": {"formation_energy_eV_per_atom": -2.214, "energy_above_hull_meV_per_atom": 0, "cohesive_energy_eV_per_atom": 4.93, "band_gap_eV": 5.04, "gap_is_direct": false, "least_direct_gap_eV": 5.08, "density_g_per_cm3": 3.94, "volume_Å3_per_atom": 21.18, "magnetic_order": "none", "dimensions_of_bonding": 3, "is_polar": false, "nearest_neighbours_Å": {"Se–O": 1.68, "La–O": 2.35, "La–Cl": 2.88}, "neighbours": {"La": "5 O (1 at 2.35, 2 at 2.43 and 2 at 2.55 Å) and 2 Cl at 2.88 and 2.89 Å [distorted LaO₅Cl₂ pentagonal bipyramid]", "Se": "3 O (1 at 1.68 and 2 at 1.72 Å) [SeO₃ trigonal pyramid]", "Cl": "2 La at 2.88 and 2.89 Å (142° apart)", "O1": "1 Se at 1.68 Å and 1 La at 2.35 Å", "O2": "1 Se at 1.72 Å and 2 La at 2.43 and 2.55 Å"}, "lowest_mixture_of_other_formulas": [{"formula": "La2(SeO3)3", "space_group": "Pnma", "share_of_atoms": 0.778, "formation_energy_eV_per_atom": -2.044, "structure_is_from": "the Materials Project"}, {"formula": "LaCl3", "space_group": "P6_3/m", "share_of_atoms": 0.222, "formation_energy_eV_per_atom": -2.794, "structure_is_from": "the Materials Project"}], "energy_above_that_mixture_meV_per_atom": -3}, "structure": {"cell": {"a": 7.51, "b": 7.319, "c": 9.249}, "sites": [["La", "4c", 0.1184, 0.25, 0.0369], ["Se", "4c", 0.2151, 0.25, 0.629], ["Cl", "4c", 0.4587, 0.25, 0.1793], ["O", "4c", 0.2528, 0.25, 0.8076], ["O", "8d", 0.1462, 0.578, 0.0692]], "relaxed_in": "r²SCAN", "before_relaxation": {"source": "a guess, made by putting other elements into another crystal's structure, and relaxing or resizing it with learned potentials", "space_group": "Pnma", "cell": {"a": 7.56, "b": 7.317, "c": 9.216}, "sites": [["La", "4c", 0.1153, 0.25, 0.0373], ["Se", "4c", 0.2156, 0.25, 0.6288], ["Cl", "4c", 0.4548, 0.25, 0.1781], ["O", "4c", 0.254, 0.25, 0.8081], ["O", "8d", 0.1457, 0.5784, 0.0687]]}}, "notes_on_the_results": {"notes": ["Through its 2 Cl and 5 O, La shares edges with 2 La and 1 Se, and corners with 2 La and 3 Se. Through its 3 O, Se shares an edge with 1 La, and corners with 3 La.", "The relaxed crystal is itself among the listed phases, one built by analogy with a form of SmSeClO₃.", "No moments survive from a start with parallel spins.", "The band gap is indirect, from a point near k = (0.42, 0, 0) to a point near k = (0.47, 0.43, 0.5). The least direct gap lies at a point near k = (0.31, 0.38, 0.42). Here k is in the reciprocal axes of the conventional cell."]}, "run_times": {"relaxation_and_ground_state": ["The learned potential PET-MAD, first guess at the structure, which DFT may not use (24 atoms): 14 s on 4 vCPUs (Intel Xeon).", "r²SCAN single point, 2 runs (24 atoms): 34 s (24 k-points, spin-polarised) and 60 s (72 k-points) on 4 vCPUs (Intel Xeon).", "r²SCAN relaxation (24 atoms, 24 k-points, 6 steps): 7 s on 16 vCPUs (AMD EPYC).", "r²SCAN single point with band energies, 3 runs (24 atoms, 24 k-points): from 7 s (bands at 43 k-points) to 29 s (bands at 39 k-points) on 16 vCPUs, summing to 45 s.", "Together these used 21 vCPU-minutes."]}}